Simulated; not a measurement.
{"formula": "HfFeIrAl", "space_group": "F-43m", "property": "relaxed structure and formation energy", "method": {"name": "r²SCAN", "program": "dft", "known_error": "On alloys and other crystals with few anions or none in our tests, it missed measured formation enthalpies by 0.05 eV per atom and volumes by 1.5% on average. Its competing phases and elements may have used one too. Put on one zero, their energies agreed within 0.13 meV per atom in nine of ten, but about one magnetic run in fifty ended in another state."}, "notes": ["A learned potential took the relaxation's first steps, and DFT finished it. No distortion of lower symmetry was looked for, except any that an order of spins or orbitals brings, so the crystal may be unstable against one.", "The values with spin–orbit coupling rest on a further run, with no atom moved. All the others leave it out.", "The hull is built from a list of measured and predicted phases of these elements, in the same method. Most of those were relaxed by a learned potential and then loosely by DFT, which in a few left the potential's cell as it was.", "In our tests the cohesive energies of 22 transition metals missed by 0.4 eV per atom on average, and a compound carries its elements' errors in proportion.", "Our list of phases has no other structure of this formula, so none was compared.", "r²SCAN puts the magnetic metals Cr, Fe and Co too low in energy beside many of their compounds, so one that has been made can seem unstable, most of all where that element is among its competing phases. In our tests, the formation energies of CoSb, Co₂P, Zr₂Co, HfCo₂, FeGe, FeSi and Cr₃Si lay about 0.1 to 0.2 eV per atom above measured ones, but those of Pt's alloys with Cr or Fe (CrPt₃, FePt, FePt₃ and Fe₃Pt) lay about as far below.", "In an intermetallic compound, boride, carbide or silicide of a transition metal, the gap in r²SCAN can be too wide as well as too narrow."], "caution": "Some of these results are doubtful; see the notes after them.", "structure": {"cell": {"a": 6.146}, "sites": [["Hf", "4a", 0, 0, 0], ["Fe", "4c", 0.25, 0.25, 0.25], ["Ir", "4d", 0.75, 0.75, 0.75], ["Al", "4b", 0.5, 0.5, 0.5]], "relaxed_in": "r²SCAN", "before_relaxation": {"source": "a calculated one from the Open Quantum Materials Database", "space_group": "F-43m", "cell": {"a": 6.172}, "sites": [["Hf", "4a", 0, 0, 0], ["Fe", "4c", 0.25, 0.25, 0.25], ["Ir", "4d", 0.75, 0.75, 0.75], ["Al", "4b", 0.5, 0.5, 0.5]]}}, "values": {"formation_energy_eV_per_atom": -0.712, "energy_above_hull_meV_per_atom": 50, "cohesive_energy_eV_per_atom": 6.15, "band_gap_eV": 0.51, "gap_is_direct": false, "least_direct_gap_eV": 0.56, "density_g_per_cm3": 12.98, "volume_Å3_per_atom": 14.51, "magnetic_order": "none", "formation_energy_with_spin_orbit_eV_per_atom": -0.715, "band_gap_with_spin_orbit_eV": 0.46, "least_direct_gap_with_spin_orbit_eV": 0.52, "dimensions_of_bonding": 3, "is_polar": false, "nearest_neighbours_Å": {"Fe–Al": 2.66, "Hf–Fe": 2.66, "Hf–Ir": 2.66}, "neighbours": {"Hf": "4 Fe at 2.66 Å, 4 Ir at 2.66 Å and 6 Al at 3.07 Å", "Fe": "4 Al at 2.66 Å, 4 Hf at 2.66 Å and 6 Ir at 3.07 Å", "Ir": "4 Hf at 2.66 Å, 4 Al at 2.66 Å and 6 Fe at 3.07 Å", "Al": "4 Fe at 2.66 Å, 4 Ir at 2.66 Å and 6 Hf at 3.07 Å"}, "lowest_mixture_of_other_formulas": [{"formula": "HfIrAl", "space_group": "Pnma", "share_of_atoms": 0.75, "formation_energy_eV_per_atom": -1.016, "structure_is_from": "OQMD"}, {"formula": "Fe", "share_of_atoms": 0.25}], "energy_above_that_mixture_meV_per_atom": 50}, "notes_on_the_results": {"notes": ["With a gap as narrow as this crystal's, r²SCAN can put the wrong valley lowest, as it does in Ge.", "The formation energy is relative to hcp Hf, ferromagnetic bcc Fe, fcc Ir and fcc Al.", "No moments survive from a start with parallel spins.", "The band gap is indirect, from Γ to X. The least direct gap lies at Γ."]}, "run_times": {"relaxation_and_ground_state": ["The learned potential PET-OMat, first guess at the structure, which DFT may not use (4 atoms): 9 s on 4 vCPUs (AMD EPYC).", "r²SCAN single point, 4 runs (4 atoms): from 5 s (864 k-points) to 8 s (6×6×6 k-mesh, spin-polarised) on 4 vCPUs (AMD EPYC), summing to 25 s.", "r²SCAN relaxation (4 atoms, 7×7×7 k-mesh, 4 steps): 6 s on 4 vCPUs (AMD EPYC).", "r²SCAN single point with band energies, 2 runs (4 atoms, 7×7×7 k-mesh): 5 s (bands at 5 k-points) and 6 s (bands at 73 k-points) on 4 vCPUs (AMD EPYC).", "r²SCAN+SOC single point with band energies (4 atoms, 6×6×6 k-mesh, bands at 7 k-points): 8 s on 4 vCPUs (AMD EPYC).", "Together these used 3.9 vCPU-minutes."]}}